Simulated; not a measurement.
{"formula": "Cu2ZrSn", "space_group": "P6_3/mmc", "property": "vacancy", "of": {"defect": "Sn vacancy", "ends_as": "Cu on Sn's site, 4.2 Å from a vacancy of Cu", "charge": 0}, "method": {"name": "r²SCAN supercell, relaxed in a fixed cell", "program": "dft", "known_error": "In 25 pure metals the vacancy's energy was 0.3 eV from the measured one on average and up to 1.1 eV off; no alloy or metallic compound was checked, and of magnetic compounds only two oxides, whose O vacancies were 0.3 and 0.9 eV too high."}, "notes": ["It is in a supercell of 56 atoms that repeats every 9.5 Å.", "In the compound the chemical potential of Sn is at most its element's, and wherever it is lower, the vacancy costs less by as much.", "The values leave out spin–orbit coupling."], "caution": "Some of these results are doubtful; see the notes after them.", "structure": {"cell": {"a": 4.294, "c": 8.432}, "sites": [["Cu", "4f", "1/3", "2/3", 0.6029], ["Zr", "2c", "1/3", "2/3", 0.25], ["Sn", "2a", 0, 0, 0]], "relaxed_in": "r²SCAN", "starting_structure": "a calculated one from the Alexandria database"}, "values": {"formation_energy_with_its_atom_put_in_its_element_eV": 0.79, "the_same_with_no_atom_moved_eV": 2.61, "element_as": "grey Sn (space group Fd-3m)", "change_of_net_moment_muB": 0.0}, "ground_state": {"method": "r²SCAN", "program": "dft", "energy_above_hull_meV_per_atom": 15, "magnetic_order": "none"}, "notes_on_the_results": {"notes": ["Relaxing moves the nearest atoms: 6 Cu by 0.15 Å inwards on average. One Cu atom moves into the empty site and leaves its own, so the defect is an antisite, 4.2 Å from a vacancy of Cu. The distances that shorten by 0.4 Å or more, to under 3.6 Å, are 1 Cu–Cu from 6.51 to 2.47 Å, 4 Cu–Cu from 4.93 to 2.48 Å, 1 Cu–Zr from 5.11 to 3.24 Å, 1 Cu–Zr from 5.46 to 3.25 Å and 2 Cu–Zr from 6.94 to 3.27 Å.", "The defect shifts the Fermi level of so small a cell, so the energy can lie 0.5 eV above a lone defect's.", "A learned potential (PET-OMat) gave DFT its first guess, and found no other low minimum by pushing the atoms around this vacancy. The potential also relaxed nearby atoms of other elements into the empty site. Only its lowest result was a further starting structure for DFT, with one Cu moved in from 4.2 Å away, though the nearest Cu lies at 2.6 Å. That led to the lowest form. A form with the site still empty could persist behind a barrier, which wasn't calculated. Such a search can miss a still lower form. Also relaxed: the same site from its first guess, 1.09 eV higher (its largest move is Cu's 0.31 Å)."]}, "run_times": {"this_property": ["The learned potential PET-OMat, relaxations of a supercell with a vacancy (55 atoms, 1 defect position): 36 s on 16 vCPUs (AMD EPYC).", "r²SCAN relaxation in a fixed cell, 2 runs (55 atoms, 3×3×3 k-mesh): 37 s (4 steps) and 82 s (6 steps) on 16 vCPUs (AMD EPYC).", "r²SCAN single point, 7 runs: from 30 s (8 atoms, 1,050 k-points) to 3.4 min (55 atoms, 3×3×3 k-mesh, spin-polarised) on 16 vCPUs, summing to 12 min.", "r²SCAN single point (8 atoms, 189 k-points): 30 s on 4 vCPUs (AMD EPYC).", "r²SCAN relaxation in a fixed cell, 2 runs (3×3×3 k-mesh, 4 steps): 2.0 min (55 atoms) and 4.3 min (56 atoms) on 16 vCPUs (Intel Xeon).", "r²SCAN single point, 2 runs (55 atoms, 3×3×3 k-mesh, spin-polarised): 18 to 55 min each on 4 vCPUs (Intel Xeon).", "r²SCAN single point (55 atoms, 150 k-points): 8.0 min on 16 vCPUs (Intel Xeon).", "Together these used 13 vCPU-hours.", "Its runs, timed or not, include those on the perfect crystal, but not any shared ones behind its element's energy.", "Besides those, the learned potential PET-OMat, relaxations with an atom of another element moved into the empty site: 5 min on 16 vCPUs (AMD EPYC), for 64 vacancies at once."]}}